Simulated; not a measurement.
{"formula": "C13H9CoNO5", "space_group": "Imma", "property": "Bader charges", "method": {"name": "r²SCAN+rVV10, with Bader's analysis of the density", "program": "our DFT code", "known_error": "In our tests on over 100 crystals, our DFT code's and VASP's mean charges of an element differed by 0.01 e in the median, and by about 0.3 e at most, in perchlorates, where our DFT code's match a calculation with all the electrons."}, "notes": ["Sites are numbered by element in the order of the structure's list, and are given only where an element's atoms differ by 0.05 e or more.", "A Bader charge is not an oxidation state: in a salt it's usually smaller, and in an alloy it also counts how the atoms share the space.", "Our own script averages the atoms' charges, and gives any maximum of the density on a bond between two like atoms of a non-metal or metalloid to those atoms.", "The remaining notes are on the crystal's structure and ground state.", "Without a U, the gap in r²SCAN+rVV10 of a compound with moments on an open d shell can be several times too narrow.", "r²SCAN+rVV10 can choose the wrong magnetic order, or give one to a crystal that really has none."], "caution": "The crystal's structure or ground state is in some doubt; see the notes after the results.", "structure": {"cell": {"a": 7.025, "b": 19.338, "c": 9.093}, "sites": [["N", "4e", 0, 0.25, 0.5105], ["H", "4e", 0, 0.25, 0.9305], ["H", "8h", 0, 0.1445, 0.5115], ["H", "8h", 0, 0.1387, 0.7896], ["H", "16j", 0.1967, 0.061, 0.4544], ["Co", "4c", 0.25, 0.25, 0.25], ["C", "4e", 0, 0.25, 0.8116], ["C", "8h", 0, 0.0688, 0.0484], ["C", "8h", 0, 0.143, 0.0976], ["C", "8h", 0, 0.1891, 0.5823], ["C", "8h", 0, 0.1881, 0.7337], ["C", "16j", 0.1713, 0.034, 0.0243], ["O", "4e", 0, 0.25, 0.3639], ["O", "16j", 0.1599, 0.1714, 0.1144]], "relaxed_in": "r²SCAN+rVV10", "starting_structure": "a measured one from the Crystallography Open Database"}, "values": {"mean_charges_e": {"N": -0.76, "H": 0.09, "Co": 1.49, "C": 0.32, "O": -1.15}, "charges_of_unlike_sites_e": {"H1": 0.14, "H2": 0.13, "H3": 0.09, "H4": 0.06, "C1": 0.0, "C2": -0.04, "C3": 1.73, "C4": 0.47, "C5": 0.02, "C6": -0.03, "O1": -0.71, "O2": -1.26}, "mean_basin_volumes_Å3": {"N": 9.3, "H": 6.3, "Co": 8.8, "C": 10.4, "O": 14.2}}, "ground_state": {"method": "r²SCAN+rVV10", "program": "our DFT code", "energy_above_hull_meV_per_atom": 253, "magnetic_order": "antiferromagnetic"}, "notes_on_the_results": {"notes": ["The basins leave out 9% of the cell, where the density is under 0.001 electrons per bohr³.", "The remaining notes are on the crystal's structure and ground state.", "Its volume ends 6% smaller than in the measured structure from which it began.", "In its magnetic order, a distortion shifts atoms by up to 0.03 Å, which is averaged out in the structure that is given."]}, "run_times": {"this_property": ["Our DFT code, r²SCAN+rVV10 single point with Bader charges (116 atoms, 40 k-points, spin-polarised): 5.2 min on 16 vCPUs (AMD EPYC)."]}}